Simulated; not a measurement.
{"formula": "ScInS3", "space_group": "Cmc2_1", "property": "point defect", "of": {"defect": "In on Sc's site"}, "method": {"name": "HSE06 supercell at one k-point, with the atoms held where r²SCAN+rVV10 left them after a search in PBEsol, and corrected for its size", "program": "VASP 6.6.1, with our DFT code for the band gap and the permittivities, and pydefect 0.10.1 for the correction"}, "notes": ["Charges from +2 to −2 were calculated, in a supercell of 50 atoms whose images lie 10.0 Å apart. There, at one mean-value k-point, away from Γ, VASP relaxed 17 defect structures with PBEsol, and then, with r²SCAN+rVV10, the best at each charge that the defect held. A relaxation stops, often at its first step in the second functional, once it is predicted to gain under 4 meV more in the first or 8 meV in the second, and that gain is counted. One that runs out of steps may have up to 50 meV left. The size correction (after Kumagai and Oba) uses a static permittivity of 7.9 to 15.0 by axis.", "An electron that might trap itself beside it wasn't sought. Only the nearest neighbours are listed, so longer bonds may be left out.", "The remaining notes are on the crystal's structure and ground state.", "The gap in r²SCAN+rVV10 is typically 20 to 30% too narrow, by our tests."], "caution": "Some of these results are doubtful; see the notes after them.", "values": {"host_band_gap_eV": 2.67, "stable_charges": [0], "transition_levels": []}, "structure": {"cell": {"a": 3.87, "b": 19.009, "c": 6.332}, "sites": [["Sc", "4a", 0, 0.1698, 0], ["In", "4a", 0, 0.3897, 0.0615], ["S", "4a", 0, 0.0602, 0.7466], ["S", "4a", 0, 0.2738, 0.2669], ["S", "4a", 0, 0.3924, 0.682]], "relaxed_in": "r²SCAN+rVV10", "starting_structure": "a calculated one from the Alexandria database"}, "ground_state": {"method": "r²SCAN+rVV10", "program": "our DFT code", "energy_above_hull_meV_per_atom": 52, "magnetic_order": "none"}, "notes_on_the_results": {"notes": ["VASP then ran HSE06 on two of the defect's structures and on the perfect cell, with the atoms held. Those are the states that were stable in r²SCAN or might become so, and the hybrid hasn't tested any other charge. The valence-band top is the perfect cell's highest level, moved by r²SCAN's step from its k-point to the true top, and the gap of 2.7 eV is HSE06's by our DFT code.", "The defect is neutral at every Fermi level, with no level found in the gap. No positive state was found to be stable in the gap. No negative state was found to be stable in the gap (though the crossing (0/−1) lies only 0.03 eV inside the conduction band).", "Counting from the valence-band top, the study from r²SCAN+rVV10's energies, in the same gap, has no level in the gap.", "At a charge of 0, it has 6 S at 2.57 to 2.72 Å, where Sc had 6 S at 2.54 to 2.66 Å.", "HSE06 often makes so wide a gap too narrow, by a few tenths of an eV or, in the widest, by over 2 eV, so levels may lie further from one edge or both than is given, and one just inside the true gap may be missed."], "on_the_method": {"known_error": "This sort of defect wasn't checked systematically, but donors' levels deeper than 0.1 eV were 0.3 eV from measured ones on average, and anion vacancies' 0.5 eV."}}, "run_times": {"this_property": ["Our DFT code, r²SCAN single point, 2 runs (10 atoms): 6 s (36 k-points) and 12 s (200 k-points) on 4 vCPUs (AMD EPYC).", "Our DFT code, r²SCAN single point with band energies, 2 runs (10 atoms, 36 k-points): 6 s (bands at 14 k-points) and 23 s (bands at 62 k-points) on 4 vCPUs (AMD EPYC).", "Our DFT code, HSE06 single point with band energies (10 atoms, 36 k-points, bands at 1 k-point): 43 s on 16 vCPUs (AMD EPYC).", "Our DFT code, r²SCAN single point with band energies (10 atoms, 135 k-points, bands at 4 k-points): 14 s on 4 vCPUs (AMD EPYC).", "Our DFT code, r²SCAN DFPT Γ-point phonons, permittivity and Born charges with their ground state (10 atoms, 60 k-points, further k-points of its own for the field's response): 54 s on 16 vCPUs (AMD EPYC).", "pydefect, finite-size charge corrections, 19 runs: 2 to 5 s each on 4 vCPUs (AMD EPYC), summing to 51 s.", "Its runs, timed or not, include those on the perfect crystal, and the semilocal search for the defect's structures."]}}